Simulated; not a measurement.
{"material": "Si₀.₅₆₂₅Ge₀.₄₃₇₅/Ge on Ge(110)", "family": "junctions of silicon, germanium and tin", "design": {"substrate": "Ge", "face": "110", "first": "Si0.5625Ge0.4375", "second": "Ge"}, "junction": "Si₀.₅₆₂₅Ge₀.₄₃₇₅/Ge on Ge(110)", "substrate": "Ge", "face": "110", "method": "VASP. Each layer is strained to the substrate's lattice and relaxed in r²SCAN+rVV10. Its band edges are HSE06's, plus the shift that spin–orbit coupling gives the valence edge in r²SCAN. A superlattice of the two, relaxed in r²SCAN, lines them up. An alloy's conduction edge is the centre of its lowest unfolded valley. Its valence edge comes from the centre of its cell's three top levels, split again by the standard three-band formula, with its parents' calculated splitting under this strain and the cell's own strength of spin–orbit coupling.", "check_against_measurements": {"summary": "Against 19 measured junctions on (001), the barrier for holes missed by 0.10 eV on average, which passed narrowly. Most were measured by only one laboratory each, 17 have pure silicon as one side, and only three differ in tin, by up to 10%. The four barriers for electrons all join silicon to alloys with at most 35% germanium, so those in germanium-rich or tin alloys are unchecked, as are junctions of germanium with its tin alloys, the (110) face and the gaps.", "properties": {"barrier for holes": {"bar": "met", "least_change_taken_as_resolved": "0.2 eV"}, "barrier for electrons": {"bar": "missed, with only four measured junctions against the six needed, though those were 0.05 eV off on average", "least_change_taken_as_resolved": "0.2 eV"}}}, "limits": "The atoms are at rest and the interfaces abrupt. Each layer is taken as coherent and uniform, whether or not it could be grown so. This method's gaps are mostly too small, by up to about 0.3 eV in cubic III–V compounds, 0.5 in cubic II–VI ones and 0.9 in ZnO, so it can close a narrow gap that is really open. Against the centre of the top levels in cells of 256 atoms, in r²SCAN without spin–orbit coupling, an alloy's valence edge was mostly within 0.04 eV, but up to 0.12 too low in alloys of very unlike anions, whose highest, partly localised level lay up to 0.18 above it. The small cell also mixes the valleys, so the conduction edge can lie 0.3 eV above the cell's lowest level, and is then uncertain by about 0.1.", "definition": "A barrier is the step in energy that a carrier meets in passing from the first layer into the second, as the mean of the superlattice's two interfaces. For electrons it is the second layer's conduction edge less the first's, and for holes the first layer's valence edge less the second's.", "barriers_eV": {"HSE06": {"electrons": 0.186, "holes": -0.265}, "HSE06 with spin–orbit coupling": {"electrons": 0.186, "holes": -0.345}}, "alignment_as_calculated": "of type II, with electrons in the first layer and holes in the second, whose edges lie 0.53 eV apart, though its smaller barrier is near enough to zero for the method's error to change the type", "first_layer": {"material": "Si0.5625Ge0.4375", "cell": "one special quasirandom structure of 32 atoms", "unstrained_a_by_Vegards_law_A": 5.527, "mean_strain_in_plane_percent": 2.23, "strain_along_growth_axis_percent": -1.11, "mean_tensile_stress_in_plane_GPa": 4.5, "mean_bond_lengths_A": {"Ge–Ge": 2.465, "Si–Ge": 2.427, "Si–Si": 2.384}, "band_gap_eV": {"HSE06": 0.891, "HSE06 with spin–orbit coupling": 0.875}, "HSE06_valleys_above_conduction_edge_eV": {"Δ": [0.0, 0.0, 0.05], "X": [0.13, 0.14, 0.05], "L": [0.18, 0.17, 0.52, 0.5], "Γ": [1.13]}, "splitting_of_top_two_valence_bands_from_its_parents_under_this_strain_eV": 0.234, "small_cells_own_highest_level_above_the_valence_edge_eV": 0.029, "structure_before_relaxing": {"cell_A": [[7.99, 0.0, 0.0], [0.0, 11.3, 0.0], [0.0, 0.0, 7.714]], "symbols": ["Si", "Si", "Ge", "Si", "Si", "Si", "Si", "Si", "Si", "Si", "Ge", "Si", "Si", "Ge", "Si", "Ge", "Ge", "Si", "Si", "Si", "Ge", "Ge", "Si", "Ge", "Ge", "Ge", "Si", "Ge", "Ge", "Ge", "Si", "Ge"], "positions_A": [[0.0, 0.0, 0.964], [0.0, 1.412, 2.893], [1.998, 2.825, 2.893], [1.998, 4.238, 0.964], [0.0, 0.0, 4.821], [0.0, 1.412, 6.75], [1.998, 2.825, 6.75], [1.998, 4.238, 4.821], [0.0, 5.65, 0.964], [0.0, 7.062, 2.893], [1.998, 8.475, 2.893], [1.998, 9.888, 0.964], [0.0, 5.65, 4.821], [0.0, 7.062, 6.75], [1.998, 8.475, 6.75], [1.998, 9.888, 4.821], [3.995, 0.0, 0.964], [3.995, 1.412, 2.893], [5.993, 2.825, 2.893], [5.993, 4.238, 0.964], [3.995, 0.0, 4.821], [3.995, 1.412, 6.75], [5.993, 2.825, 6.75], [5.993, 4.238, 4.821], [3.995, 5.65, 0.964], [3.995, 7.062, 2.893], [5.993, 8.475, 2.893], [5.993, 9.888, 0.964], [3.995, 5.65, 4.821], [3.995, 7.062, 6.75], [5.993, 8.475, 6.75], [5.993, 9.888, 4.821]]}, "structure_after_relaxing": {"cell_A": [[7.99, 0.0, 0.0], [0.0, 11.3, 0.0], [0.0, 0.0, 7.73]], "symbols": ["Si", "Si", "Ge", "Si", "Si", "Si", "Si", "Si", "Si", "Si", "Ge", "Si", "Si", "Ge", "Si", "Ge", "Ge", "Si", "Si", "Si", "Ge", "Ge", "Si", "Ge", "Ge", "Ge", "Si", "Ge", "Ge", "Ge", "Si", "Ge"], "positions_A": [[0.021, 0.015, 0.959], [-0.019, 1.4, 2.891], [1.983, 2.811, 2.898], [1.96, 4.242, 0.951], [-0.007, 0.042, 4.837], [0.002, 1.43, 6.771], [1.951, 2.846, 6.764], [1.958, 4.244, 4.847], [-0.006, 5.611, 0.988], [-0.018, 7.027, 2.892], [1.953, 8.462, 2.869], [1.958, 9.915, 0.95], [0.021, 5.639, 4.811], [0.003, 7.058, 6.772], [1.98, 8.496, 6.793], [1.961, 9.92, 4.849], [3.971, -0.012, 0.988], [4.014, 1.452, 2.889], [6.008, 2.786, 2.869], [6.032, 4.213, 0.968], [4.006, 0.019, 4.81], [3.992, 1.487, 6.773], [6.037, 2.815, 6.792], [6.03, 4.216, 4.828], [4.003, 5.583, 0.957], [4.016, 7.081, 2.889], [6.038, 8.437, 2.898], [6.032, 9.886, 0.969], [3.97, 5.615, 4.84], [3.99, 7.115, 6.773], [6.008, 8.464, 6.764], [6.034, 9.887, 4.828]]}}, "second_layer": {"material": "Ge", "cell": "four atoms", "unstrained_a_by_Vegards_law_A": 5.65, "mean_strain_in_plane_percent": 0.0, "strain_along_growth_axis_percent": -0.0, "mean_tensile_stress_in_plane_GPa": -0.1, "mean_bond_lengths_A": {"Ge–Ge": 2.447}, "band_gap_eV": {"HSE06": 0.812, "HSE06 with spin–orbit coupling": 0.716}, "HSE06_valleys_above_conduction_edge_eV": {"L": [-0.0, -0.0, 0.0, 0.0], "Γ": [0.09], "Δ": [0.24, 0.24, 0.24], "X": [0.44, 0.44, 0.44]}, "r2SCAN_splitting_of_top_two_valence_bands_eV": 0.0, "structure_before_relaxing": {"cell_A": [[3.995, 0.0, 0.0], [0.0, 5.65, 0.0], [0.0, 0.0, 3.995]], "symbols": ["Ge", "Ge", "Ge", "Ge"], "positions_A": [[0.0, 0.0, 0.999], [0.0, 1.412, 2.996], [1.998, 2.825, 2.996], [1.998, 4.238, 0.999]]}, "structure_after_relaxing": {"cell_A": [[3.995, 0.0, 0.0], [0.0, 5.65, 0.0], [0.0, 0.0, 3.995]], "symbols": ["Ge", "Ge", "Ge", "Ge"], "positions_A": [[0.0, 0.0, 0.999], [0.0, 1.412, 2.996], [1.998, 2.825, 2.996], [1.998, 4.238, 0.999]]}}, "superlattice_before_relaxing": {"cell_A": [[7.99, 0.0, 0.0], [0.0, 11.3, 0.0], [0.0, 0.0, 31.44]], "symbols": ["Si", "Si", "Ge", "Si", "Si", "Si", "Si", "Si", "Si", "Si", "Ge", "Si", "Si", "Ge", "Si", "Ge", "Ge", "Si", "Si", "Si", "Ge", "Ge", "Si", "Ge", "Ge", "Ge", "Si", "Ge", "Ge", "Ge", "Si", "Ge", "Si", "Si", "Ge", "Si", "Si", "Si", "Si", "Si", "Si", "Si", "Ge", "Si", "Si", "Ge", "Si", "Ge", "Ge", "Si", "Si", "Si", "Ge", "Ge", "Si", "Ge", "Ge", "Ge", "Si", "Ge", "Ge", "Ge", "Si", "Ge", "Ge", "Ge", "Ge", "Ge", "Ge", "Ge", "Ge", "Ge", "Ge", "Ge", "Ge", "Ge", "Ge", "Ge", "Ge", "Ge", "Ge", "Ge", "Ge", "Ge", "Ge", "Ge", "Ge", "Ge", "Ge", "Ge", "Ge", "Ge", "Ge", "Ge", "Ge", "Ge", "Ge", "Ge", "Ge", "Ge", "Ge", "Ge", "Ge", "Ge", "Ge", "Ge", "Ge", "Ge", "Ge", "Ge", "Ge", "Ge", "Ge", "Ge", "Ge", "Ge", "Ge", "Ge", "Ge", "Ge", "Ge", "Ge", "Ge", "Ge", "Ge", "Ge", "Ge", "Ge"], "positions_A": [[0.021, 0.015, 0.959], [7.972, 1.4, 2.891], [1.983, 2.811, 2.898], [1.96, 4.242, 0.951], [7.984, 0.042, 4.837], [0.002, 1.43, 6.771], [1.951, 2.846, 6.764], [1.958, 4.244, 4.847], [7.984, 5.611, 0.988], [7.972, 7.027, 2.892], [1.953, 8.462, 2.869], [1.958, 9.915, 0.95], [0.021, 5.639, 4.811], [0.003, 7.058, 6.772], [1.98, 8.496, 6.793], [1.961, 9.92, 4.849], [3.971, 11.288, 0.988], [4.014, 1.452, 2.889], [6.008, 2.786, 2.869], [6.032, 4.213, 0.968], [4.006, 0.019, 4.81], [3.992, 1.487, 6.773], [6.037, 2.815, 6.792], [6.03, 4.216, 4.828], [4.003, 5.583, 0.957], [4.016, 7.081, 2.889], [6.038, 8.437, 2.898], [6.032, 9.886, 0.969], [3.97, 5.615, 4.84], [3.99, 7.115, 6.773], [6.008, 8.464, 6.764], [6.034, 9.887, 4.828], [0.021, 0.015, 8.689], [7.972, 1.4, 10.62], [1.983, 2.811, 10.628], [1.96, 4.242, 8.68], [7.984, 0.042, 12.567], [0.002, 1.43, 14.5], [1.951, 2.846, 14.494], [1.958, 4.244, 12.577], [7.984, 5.611, 8.717], [7.972, 7.027, 10.621], [1.953, 8.462, 10.599], [1.958, 9.915, 8.68], [0.021, 5.639, 12.541], [0.003, 7.058, 14.502], [1.98, 8.496, 14.522], [1.961, 9.92, 12.579], [3.971, 11.288, 8.718], [4.014, 1.452, 10.619], [6.008, 2.786, 10.599], [6.032, 4.213, 8.698], [4.006, 0.019, 12.54], [3.992, 1.487, 14.503], [6.037, 2.815, 14.522], [6.03, 4.216, 12.558], [4.003, 5.583, 8.687], [4.016, 7.081, 10.619], [6.038, 8.437, 10.628], [6.032, 9.886, 8.698], [3.97, 5.615, 12.57], [3.99, 7.115, 14.503], [6.008, 8.464, 14.494], [6.034, 9.887, 12.558], [7.99, 0.0, 16.458], [7.99, 1.412, 18.456], [1.998, 2.825, 18.456], [1.998, 4.238, 16.458], [7.99, 0.0, 20.453], [7.99, 1.412, 22.451], [1.998, 2.825, 22.451], [1.998, 4.238, 20.453], [7.99, 0.0, 24.449], [7.99, 1.412, 26.446], [1.998, 2.825, 26.446], [1.998, 4.238, 24.449], [7.99, 0.0, 28.444], [7.99, 1.412, 30.441], [1.998, 2.825, 30.441], [1.998, 4.238, 28.444], [7.99, 5.65, 16.458], [7.99, 7.062, 18.456], [1.998, 8.475, 18.456], [1.998, 9.888, 16.458], [7.99, 5.65, 20.453], [7.99, 7.062, 22.451], [1.998, 8.475, 22.451], [1.998, 9.888, 20.453], [7.99, 5.65, 24.449], [7.99, 7.062, 26.446], [1.998, 8.475, 26.446], [1.998, 9.888, 24.449], [7.99, 5.65, 28.444], [7.99, 7.062, 30.441], [1.998, 8.475, 30.441], [1.998, 9.888, 28.444], [3.995, 0.0, 16.458], [3.995, 1.412, 18.456], [5.993, 2.825, 18.456], [5.993, 4.238, 16.458], [3.995, 0.0, 20.453], [3.995, 1.412, 22.451], [5.993, 2.825, 22.451], [5.993, 4.238, 20.453], [3.995, 0.0, 24.449], [3.995, 1.412, 26.446], [5.993, 2.825, 26.446], [5.993, 4.238, 24.449], [3.995, 0.0, 28.444], [3.995, 1.412, 30.441], [5.993, 2.825, 30.441], [5.993, 4.238, 28.444], [3.995, 5.65, 16.458], [3.995, 7.062, 18.456], [5.993, 8.475, 18.456], [5.993, 9.888, 16.458], [3.995, 5.65, 20.453], [3.995, 7.062, 22.451], [5.993, 8.475, 22.451], [5.993, 9.888, 20.453], [3.995, 5.65, 24.449], [3.995, 7.062, 26.446], [5.993, 8.475, 26.446], [5.993, 9.888, 24.449], [3.995, 5.65, 28.444], [3.995, 7.062, 30.441], [5.993, 8.475, 30.441], [5.993, 9.888, 28.444]]}, "superlattice_after_relaxing": {"cell_A": [[7.99, 0.0, 0.0], [0.0, 11.3, 0.0], [0.0, 0.0, 31.44]], "symbols": ["Si", "Si", "Ge", "Si", "Si", "Si", "Si", "Si", "Si", "Si", "Ge", "Si", "Si", "Ge", "Si", "Ge", "Ge", "Si", "Si", "Si", "Ge", "Ge", "Si", "Ge", "Ge", "Ge", "Si", "Ge", "Ge", "Ge", "Si", "Ge", "Si", "Si", "Ge", "Si", "Si", "Si", "Si", "Si", "Si", "Si", "Ge", "Si", "Si", "Ge", "Si", "Ge", "Ge", "Si", "Si", "Si", "Ge", "Ge", "Si", "Ge", "Ge", "Ge", "Si", "Ge", "Ge", "Ge", "Si", "Ge", "Ge", "Ge", "Ge", "Ge", "Ge", "Ge", "Ge", "Ge", "Ge", "Ge", "Ge", "Ge", "Ge", "Ge", "Ge", "Ge", "Ge", "Ge", "Ge", "Ge", "Ge", "Ge", "Ge", "Ge", "Ge", "Ge", "Ge", "Ge", "Ge", "Ge", "Ge", "Ge", "Ge", "Ge", "Ge", "Ge", "Ge", "Ge", "Ge", "Ge", "Ge", "Ge", "Ge", "Ge", "Ge", "Ge", "Ge", "Ge", "Ge", "Ge", "Ge", "Ge", "Ge", "Ge", "Ge", "Ge", "Ge", "Ge", "Ge", "Ge", "Ge", "Ge", "Ge", "Ge"], "positions_A": [[0.02, -0.008, 1.0], [7.971, 1.404, 2.903], [1.98, 2.814, 2.908], [1.965, 4.258, 0.978], [7.982, 0.046, 4.845], [0.002, 1.432, 6.774], [1.95, 2.847, 6.767], [1.956, 4.245, 4.853], [7.982, 5.607, 0.994], [7.972, 7.026, 2.894], [1.95, 8.459, 2.875], [1.963, 9.921, 0.971], [0.021, 5.639, 4.811], [0.003, 7.06, 6.768], [1.98, 8.498, 6.791], [1.957, 9.923, 4.85], [3.973, 11.283, 0.996], [4.013, 1.461, 2.886], [6.009, 2.786, 2.875], [6.027, 4.225, 0.992], [4.004, 0.021, 4.804], [3.991, 1.489, 6.77], [6.038, 2.816, 6.792], [6.031, 4.216, 4.83], [4.005, 5.584, 0.959], [4.016, 7.089, 2.888], [6.039, 8.431, 2.91], [6.028, 9.89, 0.998], [3.968, 5.613, 4.836], [3.99, 7.116, 6.771], [6.008, 8.466, 6.766], [6.035, 9.891, 4.832], [0.021, 0.016, 8.685], [7.971, 1.403, 10.61], [1.981, 2.814, 10.623], [1.959, 4.244, 8.678], [7.981, 0.045, 12.552], [0.0, 1.449, 14.464], [1.959, 2.829, 14.463], [1.958, 4.248, 12.57], [7.983, 5.612, 8.71], [7.971, 7.025, 10.612], [1.949, 8.462, 10.594], [1.957, 9.916, 8.677], [0.019, 5.638, 12.53], [0.003, 7.089, 14.462], [1.989, 8.484, 14.489], [1.96, 9.928, 12.568], [3.97, 11.29, 8.715], [4.014, 1.457, 10.614], [6.009, 2.787, 10.588], [6.032, 4.215, 8.693], [4.007, 0.016, 12.528], [3.993, 1.482, 14.49], [6.029, 2.807, 14.491], [6.03, 4.217, 12.543], [4.002, 5.585, 8.688], [4.016, 7.084, 10.624], [6.041, 8.436, 10.627], [6.032, 9.888, 8.7], [3.972, 5.609, 12.574], [3.993, 7.119, 14.502], [6.002, 8.474, 14.488], [6.034, 9.892, 12.552], [7.993, 0.026, 16.415], [7.99, 1.408, 18.441], [1.999, 2.823, 18.444], [1.991, 4.219, 16.428], [7.991, -0.002, 20.445], [7.991, 1.409, 22.448], [1.997, 2.825, 22.448], [1.998, 4.236, 20.446], [7.991, 0.001, 24.453], [7.991, 1.409, 26.458], [1.998, 2.822, 26.452], [1.997, 4.234, 24.452], [7.993, -0.001, 28.461], [7.994, 1.392, 30.48], [1.987, 2.844, 30.473], [1.996, 4.231, 28.452], [7.993, 5.653, 16.454], [7.99, 7.063, 18.453], [1.998, 8.479, 18.447], [1.991, 9.882, 16.435], [7.99, 5.65, 20.452], [7.991, 7.059, 22.454], [1.997, 8.474, 22.452], [1.999, 9.884, 20.451], [7.991, 5.65, 24.457], [7.99, 7.063, 26.457], [1.999, 8.475, 26.452], [1.998, 9.886, 24.452], [7.994, 5.651, 28.456], [7.992, 7.03, 30.482], [1.988, 8.488, 30.478], [1.997, 9.878, 28.457], [3.992, 0.005, 16.449], [3.996, 1.403, 18.456], [5.992, 2.826, 18.447], [6.001, 4.223, 16.432], [3.996, -0.001, 20.458], [3.995, 1.412, 22.454], [5.994, 2.824, 22.452], [5.993, 4.235, 20.45], [3.996, -0.0, 24.451], [3.996, 1.407, 26.452], [5.993, 2.824, 26.458], [5.994, 4.234, 24.455], [3.993, 0.003, 28.456], [3.993, 1.422, 30.453], [6.004, 2.833, 30.473], [5.995, 4.236, 28.46], [3.994, 5.645, 16.457], [3.996, 7.056, 18.455], [5.993, 8.482, 18.441], [5.999, 9.886, 16.427], [3.996, 5.651, 20.456], [3.996, 7.061, 22.453], [5.994, 8.473, 22.449], [5.993, 9.884, 20.449], [3.996, 5.647, 24.449], [3.996, 7.06, 26.444], [5.992, 8.477, 26.449], [5.994, 9.886, 24.448], [3.992, 5.653, 28.442], [3.992, 7.058, 30.444], [6.001, 8.464, 30.447], [5.994, 9.883, 28.452]]}, "run_times": ["r²SCAN+rVV10 relaxation of a strained layer in VASP, 2 runs (4 to 32 atoms): 65 to 1,106 s each on 16 vCPUs (Intel Xeon).", "r²SCAN and HSE06 levels of a strained layer in VASP, 2 runs (4 to 32 atoms): 246 to 2,025 s each on 16 vCPUs (Intel Xeon).", "r²SCAN levels of a strained layer, without and with spin–orbit coupling, in VASP, 2 runs (4 to 32 atoms): 62 to 533 s each on 16 vCPUs (Intel Xeon).", "r²SCAN relaxation of the superlattice in VASP (128 atoms): 2,016 s on 60 vCPUs (Intel Xeon)."]}